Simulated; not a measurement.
{"formula": "RbNaS", "space_group": "P4/nmm", "property": "point defect", "of": {"defect": "N on S's site"}, "method": {"name": "HSE06 supercell at one k-point, with the atoms held where r²SCAN+rVV10 left them after a search in PBEsol, and corrected for its size, with a higher spin's energy counted from its closed shell's by a second code", "program": "VASP 6.6.1, with our DFT code for the band gap and the permittivities, our DFT code for the energy of a higher spin against its closed shell, and pydefect 0.10.1 for the correction", "known_error": "Only two deep acceptors' levels were checked, which were 0.06 and 0.13 eV deeper than measured. None of those checks against measurement had a state whose energy was counted from its closed shell's by a second code, as one is here."}, "notes": ["Charges from +3 to −1 were calculated, in a supercell of 48 atoms whose images lie 12.0 Å apart. There, at one mean-value k-point, away from Γ, VASP relaxed 22 defect structures with PBEsol, and then, with r²SCAN+rVV10, the best at each charge that the defect held. A relaxation stops, often at its first step in the second functional, once it is predicted to gain under 4 meV more in the first or 8 meV in the second, and that gain is counted. One that runs out of steps may have up to 50 meV left. The size correction (after Kumagai and Oba) uses a static permittivity of 6.9 to 7.6 by axis.", "The remaining notes are on the crystal's structure and ground state.", "The gap in r²SCAN+rVV10 is typically 20 to 30% too narrow, by our tests."], "caution": "Some of these results are doubtful; see the notes after them.", "structure": {"origin_choice": 2, "cell": {"a": 4.664, "c": 7.508}, "sites": [["Rb", "2c", 0.25, 0.25, 0.3509], ["Na", "2a", 0.75, 0.25, 0], ["S", "2c", 0.25, 0.25, 0.7943]], "relaxed_in": "r²SCAN+rVV10", "starting_structure": "a measured one from the Crystallography Open Database"}, "values": {"host_band_gap_eV": 3.46, "stable_charges": null, "transition_levels": [{"charges": "+3/+1", "above_valence_band_eV": null, "below_conduction_band_eV": null}, {"charges": "+1/0", "above_valence_band_eV": null, "below_conduction_band_eV": null}, {"charges": "0/-1", "above_valence_band_eV": 2.97, "below_conduction_band_eV": 0.5}]}, "ground_state": {"method": "r²SCAN+rVV10", "program": "our DFT code", "energy_above_hull_meV_per_atom": 0, "magnetic_order": "none"}, "notes_on_the_results": {"notes": ["VASP then ran HSE06 on five of the defect's structures and on the perfect cell, with the atoms held. Those are the states that were stable in r²SCAN or might become so, and the hybrid hasn't tested any other charge. The valence-band top is the perfect cell's highest level, moved by r²SCAN's step from its k-point to the true top, and the gap of 3.5 eV is HSE06's by our DFT code.", "A charge between +3 and +1 may be stable too. (0/−1) lies 2.97 eV above the valence-band top and 0.50 eV below the conduction-band bottom.", "At a charge of −1, it has 4 Na at 2.46 Å and 5 Rb at 3.17 to 3.43 Å, where S had 4 Na at 2.80 Å and 5 Rb at 3.33 to 3.47 Å. At a charge of 0, with one unpaired electron and 92% of the atoms' spin on one N, it has 4 Na at 2.51 Å and 5 Rb at 3.23 to 3.57 Å, where S had 4 Na at 2.80 Å and 5 Rb at 3.33 to 3.47 Å. At a charge of +1, with two unpaired electrons and 95% of the atoms' spin on one N, it has 4 Na at 2.54 Å, where S had 4 Na at 2.80 Å and 5 Rb at 3.33 to 3.47 Å (of which 5 Rb are now 3.81 to 3.99 Å away), and lies 0.6 Å off the site. At a charge of +3, with two unpaired electrons and 87% of the atoms' spin on one N and one S, it has 1 S at 1.57 Å and 2 Na at 2.29 Å, where S had 4 Na at 2.80 Å and 5 Rb at 3.33 to 3.47 Å (of which 5 Rb are now 3.84 to 6.93 Å away and 2 Na are now 4.71 Å away), and lies 3.5 Å off the site.", "Where a closed shell's last filled and first empty orbitals lay close in energy and were at least partly localised, our DFT code relaxed it in r²SCAN+rVV10 both without spin and as a triplet. For the charge of +3, where they lay 0.00 eV apart, the triplet was then relaxed in VASP too, and there it lies 0.91 eV lower than the closed shell, and so takes its place. Our DFT code then ran HSE06 on both spins, each held at its own structure in r²SCAN+rVV10. The higher spin's energy is VASP's for the closed shell plus our DFT code's difference, and its atoms' spins are our DFT code's, by Hirshfeld's partition. In HSE06 the triplet at +3 is 0.83 eV lower than the closed shell, and takes its place. No state with opposed spins and no net moment was sought.", "Each charge's spin was chosen at a k-point that splits degenerate levels, and in PBEsol unless another came close there or a triplet was run as above, so a higher one may be the true one. At a charge of +3 it has moved so far that it is really an interstitial beside a vacancy. Only the nearest neighbours are listed, so longer bonds may be left out.", "HSE06 often makes so wide a gap too narrow, by a few tenths of an eV or, in the widest, by over 2 eV, so levels may lie further from one edge or both than is given, and one just inside the true gap may be missed.", "With two or more holes, this defect may have a lower structure than the search found, since the atoms around it can then bond or move in more ways than were tried. So the values that this is likeliest to change aren't given, and the others are for the structures that were found.", "The remaining notes are on the crystal's structure and ground state.", "Learned potentials relaxed some other structures of this formula and put them higher, and DFT didn't calculate them, so one may still be lower."]}, "run_times": {"this_property": ["Our DFT code, r²SCAN single point, 2 runs (6 atoms): 6 s (75 k-points) and 9 s (256 k-points) on 4 vCPUs (AMD EPYC).", "Our DFT code, r²SCAN single point with band energies, 3 runs (6 atoms, 75 k-points): from 4 s (bands at 5 k-points) to 10 s (bands at 63 k-points) on 4 vCPUs (AMD EPYC), summing to 22 s.", "Our DFT code, HSE06 single point (6 atoms, 32 k-points): 8 s on 16 vCPUs (Intel Xeon).", "Our DFT code, r²SCAN single point with band energies (6 atoms, 128 k-points, bands at 4 k-points): 5 s on 4 vCPUs (Intel Xeon).", "Our DFT code, r²SCAN DFPT Γ-point phonons, permittivity and Born charges with their ground state (6 atoms, 75 k-points, further k-points of its own for the field's response): 22 s on 4 vCPUs (Intel Xeon).", "pydefect, finite-size charge corrections, 31 runs: 2 to 3 s each on 4 vCPUs, summing to 69 s.", "Our DFT code, r²SCAN+rVV10 relaxation of a supercell's atoms, to compare its spins, 2 runs (48 atoms, 1 k-point): 2.7 min (2 steps) and 2.7 min (spin-polarised, 3 steps) on 4 vCPUs (Intel Xeon).", "Our DFT code, HSE06 single point of a supercell, to compare its spins, 2 runs (48 atoms, 1 k-point): 4.5 min and 9.7 min (spin-polarised) on 4 vCPUs (Intel Xeon).", "Its runs, timed or not, include those on the perfect crystal, and the semilocal search for the defect's structures."]}}